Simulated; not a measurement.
{"formula": "Hf2MoRu", "space_group": "P4/mmm", "property": "plasma frequency and Fermi velocity", "method": {"name": "r²SCAN", "program": "The DFT code and BoltzTraP2 26.3.1", "known_error": "In our tests on 28 metals, its plasma frequencies missed the measured ones by 13% in the median and were mostly too high, most of all in the magnets Fe and FeSn, at 1.7 and 2.6 times the measured."}, "notes": ["BoltzTraP2 interpolated the bands from 272 irreducible k-points. The sums over the Fermi surface are at 300 K, without spin–orbit coupling. The plasma frequency is Drude's, unscreened. All electrons are taken to have one mean free path λ, which isn't calculated. Correlations that make electrons heavier are left out."], "values": {"plasma_frequency_eV": 6.48, "rms_fermi_velocity_1e5_m_per_s": 5.54, "resistivity_times_mean_free_path_1e-16_ohm_m2": 7.1, "lowest_plasma_frequency_eV": 6.16, "highest_plasma_frequency_eV": 7.07, "resistivity_times_mean_free_path_along_best_axis_1e-16_ohm_m2": 6.26, "resistivity_times_mean_free_path_along_worst_axis_1e-16_ohm_m2": 7.61}, "structure": {"cell": {"a": 4.633, "c": 3.245}, "sites": [["Hf", "2e", 0, 0.5, 0.5], ["Mo", "1a", 0, 0, 0], ["Ru", "1c", 0.5, 0.5, 0]], "relaxed_in": "r²SCAN", "starting_structure": "a calculated one from the Alexandria database"}, "ground_state": {"method": "r²SCAN", "program": "dft", "energy_above_hull_meV_per_atom": 102, "magnetic_order": "none"}, "notes_on_the_results": {"notes": ["The plasma frequency is 6.16 eV in the ab plane and 7.07 along c, with a root mean square of 6.48. On their own k-mesh, these sums have 0.91 states per eV and atom at the Fermi level.", "The resistivity times λ is 7.61 × 10⁻¹⁶ Ω m² in the ab plane and 6.26 along c, with a harmonic mean of 7.10."]}, "run_times": {"this_property": ["r²SCAN single point with band energies, 3 runs (4 atoms, 576 k-points): from 15 s (bands at 110 k-points) to 18 s (bands at 272 k-points) on 4 vCPUs (Intel Xeon), summing to 50 s.", "BoltzTraP2, band interpolation and Boltzmann transport, 2 runs (4 atoms): 9 s (5 bands, 110 irreducible k-points) and 10 s (6 bands, 272 irreducible k-points) on 4 vCPUs (Intel Xeon).", "Together these used 4.6 vCPU-minutes."]}}